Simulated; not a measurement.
{"material": "amorphous Si₇₆Al₂₄ oxynitride with 57% N", "nominal_atomic_percent": {"Al": 9.74, "N": 33.86, "O": 25.54, "Si": 30.86}, "how_its_cells_were_made": "The learned potential PET-MAD-S 1.6 cooled 6 melts of about 100 atoms (starting temperature 3900 to 4200 K) at 86 to 93 K/ps, with its pressure corrected to DFT's, to 45% of their starting temperature, and then to 300 K in a few ps. VASP, in r²SCAN+rVV10 without spin, then relaxed each glass's atoms and volume at 0 K. Springs kept the hot anions from pairing. So fast a quench leaves more disorder than a real glass has, and the composition may really crystallise or unmix.", "cell": "Number 4 of 6. One cell's values scatter about the glass's.", "atoms_in_the_cell": {"Al": 10, "N": 34, "O": 26, "Si": 31}, "structure": {"method": "A learned potential's quench, last relaxed in r²SCAN+rVV10 by our DFT code.", "cubic_cell_side_angstrom": 10.735, "positions_angstrom": {"Al": [[10.56, 8.65, 3.54], [10.18, 5.64, 4.78], [9.68, 6.89, 0.99], [3.65, 10.2, 6.95], [8.92, 5.13, 7.64], [6.21, 7.63, 8.28], [7.9, 7.93, 4.07], [2.02, 1.58, 5.76], [9.29, 2.04, 8.21], [2.64, 3.87, 0.3]], "N": [[5.29, 5.94, 5.89], [5.54, 3.56, 7.92], [4.95, 8.53, 7.13], [3.14, 4.31, 2.08], [3.6, 8.19, 0.85], [1.83, 10.73, 6.94], [2.92, 2.62, 9.7], [0.86, 4.12, 0.31], [9.15, 3.08, 1.04], [6.04, 9.42, 1.36], [9.68, 1.32, 3.11], [7.12, 4.42, 5.66], [7.48, 8.92, 7.94], [0.72, 3.24, 2.75], [7.92, 1.59, 5.01], [7.09, 5.93, 8.17], [7.92, 2.34, 9.36], [10.19, 9.08, 9.62], [3.43, 10.17, 2.34], [6.86, 4.38, 10.43], [5.77, 7.4, 10.05], [9.43, 4.73, 9.4], [9.49, 3.91, 4.42], [1.36, 5.58, 4.19], [8.0, 7.08, 0.26], [9.52, 0.2, 7.89], [1.58, 8.2, 3.21], [1.5, 4.85, 8.57], [2.83, 2.89, 6.85], [1.27, 9.28, 0.52], [0.45, 2.14, 8.28], [4.41, 0.9, 7.95], [7.85, 9.81, 3.49], [0.32, 6.68, 10.49]], "O": [[2.85, 7.43, 5.62], [7.4, 1.07, 1.69], [5.57, 0.57, 3.58], [2.03, 7.7, 8.83], [5.19, 2.2, 5.62], [3.82, 6.24, 7.8], [6.32, 10.68, 6.13], [5.43, 4.49, 3.53], [3.77, 6.55, 3.41], [5.39, 2.07, 10.26], [4.03, 10.67, 10.44], [3.9, 10.05, 5.18], [7.05, 8.16, 5.5], [8.87, 3.33, 7.04], [10.12, 9.95, 4.65], [3.36, 5.77, 10.25], [2.88, 1.44, 4.21], [9.59, 7.28, 4.09], [9.83, 8.64, 1.74], [5.15, 5.94, 1.32], [9.82, 0.46, 0.63], [9.92, 5.49, 1.98], [9.85, 5.92, 6.47], [7.84, 9.73, 10.25], [7.04, 6.49, 3.59], [0.41, 1.96, 5.26]], "Si": [[0.48, 0.52, 7.74], [0.87, 8.14, 9.92], [6.29, 1.15, 5.1], [7.01, 8.5, 0.19], [4.09, 1.33, 9.58], [10.48, 4.03, 1.55], [10.46, 2.59, 3.96], [6.55, 9.19, 6.56], [2.32, 8.88, 1.83], [10.35, 9.7, 0.51], [6.35, 3.04, 9.4], [8.46, 3.64, 10.32], [4.2, 7.1, 6.45], [6.14, 4.91, 7.02], [8.76, 9.66, 8.79], [1.84, 4.38, 3.13], [4.42, 5.29, 2.59], [8.94, 0.23, 4.19], [3.77, 0.17, 3.83], [4.46, 2.41, 7.1], [6.3, 5.44, 4.55], [7.08, 5.99, 10.02], [2.58, 6.14, 8.78], [8.34, 3.27, 5.46], [0.3, 5.12, 9.82], [4.39, 6.87, 0.25], [2.37, 6.98, 4.13], [1.91, 3.09, 8.32], [6.75, 10.54, 2.46], [4.39, 9.73, 0.97], [8.98, 1.5, 1.59]]}}, "density": {"method": "The volume that VASP's r²SCAN+rVV10 gave after the learned potential's quench.", "known_error": "It was 4% from the measured density (root mean square) in 45 oxide glasses and dense films.", "g_per_cm3": 2.73}, "thermal_conductivity": {"method": "Calculated by the harmonic theory of Allen and Feldman, in r²SCAN+rVV10 without spin, by our plane-wave PAW DFT code. That relaxed the cell's atoms again at its volume, to 0.003 eV/Å, and found its force constants by perturbation theory, at 500 eV and Γ. They were interpolated to 4×4×4 wavevectors, with the long-ranged forces of the Born charges. A mode's diffusivity sums its couplings to the others by the heat flux, and we gave that sum's delta function a Gaussian's standard deviation of 1.7 meV, which is four spacings of the lower half of the modes. The modes have Bose–Einstein statistics, and the structure is frozen at every temperature. Anharmonicity, the long free paths of sound waves, any electrons' heat and a film's interfaces are left out.", "known_error": "It usually reads low, and it failed its check on films. For about 55 bulk oxide glasses at room temperature, it gave a median 0.8 of the measured value, and 0.65 to 1.1 for eight in ten. About a quarter of those were measured as diffusivities, which we multiplied by our own heat capacities. For 19 oxide and nitride films the median was 0.8 too, but that range was 0.5 to 1.6, and it predicted the changes between one laboratory's films no better than assuming none. In–Zn and In–Ga–Zn oxides read 0.45 to 0.75, and no oxide of Hf or Zr could be checked. Other temperatures are nearly unchecked, and the cold values can be much lower still, as Si₃N₄'s was at 100 K.", "cautions": ["Some of these results are doubtful; see the notes after them."], "at_300_k_w_per_m_k": 1.13, "along_x_y_and_z_at_300_k_w_per_m_k": [1.24, 1.07, 1.09], "by_temperature_w_per_m_k": {"100 K": 0.46, "150 K": 0.71, "200 K": 0.896, "250 K": 1.03, "300 K": 1.13, "400 K": 1.27, "500 K": 1.35, "600 K": 1.41}, "notes_on_the_results": {"cautions": ["In this cell, halving or doubling the Gaussian changes the value at 100 K by 11%."]}}, "dielectric_response": {"method": "Perturbation theory in r²SCAN+rVV10 by our DFT code, on a shifted 2×2×2 mesh, with the ions' part from the harmonic modes at Γ. One soft mode can dominate that part in a cell.", "known_error": "These weren't themselves checked against measurements. In 356 oxide cells both constants were a median 2% above those of a method in VASP, whose static constant erred by about 25% against measured oxides. That one was 1.6 to 1.8 times too high for five of nine films with much La or Zr, and only 0.4 to 0.6 of the four highest measured constants, those of Nb₂O₅, SrTa₂O₆, LaLuO₃ and a bismuth borate.", "electronic_dielectric_constant": 3.21, "static_dielectric_constant": 6.57, "mean_born_charges_e": {"Al": 2.75, "N": -2.22, "O": -1.88, "Si": 3.12}}, "run_times": ["r²SCAN+rVV10 relaxation, perturbation theory with a field and Allen–Feldman sums in our DFT code (101 atoms): 468 s on 16 vCPUs (AMD EPYC)."]}